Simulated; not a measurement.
{"formula": "RbFeMo2O8", "space_group": "P-3m1", "property": "the electronic and static permittivities, Born charges and optical vibrations at Γ", "method": {"name": "the dielectric response, starting from the crystal as relaxed in revPBE+D3", "program": "our DFT code", "run_in": "revPBE+D3", "as_run": ["Our DFT code calculated the response to a field and the vibrations at Γ by perturbation theory in revPBE+D3, for the relaxed crystal, in its magnetic order and averaged over that order's domains."], "by_quantity": ["birefringence: revPBE+D3, of the electrons alone, at long wavelengths; in size", "refractive index: revPBE+D3, of the electrons alone, at long wavelengths"], "in_general": "Perturbation theory gives the electronic permittivity and, except in most magnets, the Born charges. Where it can't take the ground state's functional, another stands in. Harmonic vibrations give the ions' part. Against measurements, r²SCAN's electronic permittivity was typically 5% off (HSE06's 2%), at worst 31% high or 66% low, and the top frequency 3%. Across 120 crystals, r²SCAN's static permittivity was typically 4% off below 20, and 21% above. Our DFT code gives the electrons' response and force constants. A repeat uses VASP. Our own scripts take slopes where runs give only forces or Berry phases, impose symmetry and sum rules, find the modes, and apply Gonze and Lee's formulas.", "caveats": ["In our tests r²SCAN's ε∞ was 7% above measurement in GaAs, but 29% in Cu₂O, whose band edge has d states."]}, "notes": ["Our DFT code calculated the response to a field and the vibrations at Γ by perturbation theory in revPBE+D3, for the relaxed crystal, in its magnetic order and averaged over that order's domains."], "caution": "Some of these results are doubtful; see the notes after them.", "values": {"electronic_permittivity": 4.14, "static_permittivity": null, "refractive_index": 2.036, "birefringence": 0.294, "lowest_optical_vibration_at_Γ_in_cm⁻¹": -50, "highest_vibration_at_Γ_without_the_longitudinal_shift_in_cm⁻¹": 931, "highest_vibration_at_Γ_with_the_longitudinal_shift_in_cm⁻¹": 931}, "structure": {"cell": {"a": 5.76, "c": 7.62}, "sites": [["Rb", "1a", 0, 0, 0], ["Fe", "1b", 0, 0, 0.5], ["Mo", "2d", "1/3", "2/3", 0.273], ["O", "2d", "1/3", "2/3", 0.0451], ["O", "6i", 0.1624, 0.8376, 0.3448]], "relaxed_in": "revPBE+D3", "starting_structure": "a calculated one from the Materials Project"}, "notes_on_the_results": {"notes": ["Electronic permittivity ε∞, with the ions held: 4.53 in the plane of a and b and 3.37 along c, with a mean of 4.14. Well below the gap and above the vibrations, the mean gives a refractive index of 2.036, and the birefringence is 0.294, with the lower index for a field along c. In revPBE+D3, whose gaps are usually too narrow, the least direct gap is only 1.27 eV, so the index and the figures that follow from it may be too large. In our tests r²SCAN's ε∞ was 7% above measurement in GaAs, but 29% in Cu₂O, whose band edge has d states.", "Born charges in e, as means over directions: Rb +1.31 (principal values +1.21, +1.21 and +1.51), Fe +5.62 (principal values +3.96, +6.46 and +6.46), Mo +4.40 (principal values +3.49, +4.86 and +4.86), O1 −1.30 (principal values −2.67, −0.61 and −0.61), O2 −2.19 (principal values −5.06, −0.78 and −0.73).", "The static permittivity is too unsure to count as a result. A vibration at Γ is imaginary, at 50i cm⁻¹, so in revPBE+D3 the crystal would distort, unless zero-point motion or heat holds it. The ions' response holds only at a minimum. Moving the atoms along the vibration at 50i cm⁻¹ would lower the space group to P-3. As calculated, the static permittivity would be 15.3 in the plane of a and b and 6.57 along c, with a mean of 12.4.", "Optical vibrations at Γ, without the longitudinal shift, run from 50i to 931 cm⁻¹, and number 33. The lowest one's kinetic energy is 100% O, and the highest one's 100% O. With the field that a long polar wave brings, the highest frequency in any direction is 931 cm⁻¹.", "By site, the lowest vibration's kinetic energy is 100% O2."], "on_the_method": {"caveats": ["In revPBE+D3, whose gaps are usually too narrow, the least direct gap is only 1.27 eV, so the index and the figures that follow from it may be too large.", "The static permittivity is too unsure to count as a result. A vibration at Γ is imaginary, at 50i cm⁻¹, so in revPBE+D3 the crystal would distort, unless zero-point motion or heat holds it.", "D3's coefficients change steeply with this crystal's size, which may have given it a false cell, energy, modulus or magnetic order."]}}, "run_times": {"this_calculation": ["Our DFT code, revPBE+D3 DFPT Γ-point phonons, permittivity and Born charges with their ground state (24 atoms, 48 k-points, 96-point k-mesh for the field's response in a reduced basis, spin-polarised): 21 min on 16 vCPUs (AMD EPYC)."]}}